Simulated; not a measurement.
{"formula": "AlF3", "space_group": "Cmcm", "property": "vacancy", "of": {"defect": "Al vacancy", "site": ["Al", "8d", 0.25, 0.25, 0], "charge": 0}, "method": {"name": "r²SCAN supercell, relaxed in a fixed cell", "program": "dft", "known_error": "In 25 pure metals the vacancy's energy was 0.3 eV from the measured one on average and up to 1.1 eV off, and five vacancies other than O's in compounds with a gap were 0.2 to 1.1 eV too low; no alloy or metallic compound was checked, and of magnetic compounds only two oxides, whose O vacancies were 0.3 and 0.9 eV too high."}, "notes": ["Those differ slightly, which adds to the error of any difference between the runs, and can by itself fail a check.", "It is in a supercell of 72 atoms that repeats every 9.9 Å.", "In the compound the chemical potential of Al is at most its element's, and wherever it is lower, the vacancy costs less by as much.", "Only the neutral defect was calculated, though in a crystal with a gap a charged one may cost less.", "An element's sites are numbered in the order in which the structure lists them.", "The remaining notes are on the crystal's structure and ground state.", "A real form can lie above another if it is made at high pressure or temperature. DFT can also misrank two forms, as r²SCAN puts rutile above anatase, and hcp Co above bcc.", "The gap of a halide in r²SCAN is typically 25 to 35% too narrow, by our tests."], "caution": "Some of these results are doubtful; see the notes after them.", "values": {"formation_energy_with_its_atom_put_in_its_element_eV": 18.98, "the_same_with_no_atom_moved_eV": 19.65, "element_as": "fcc Al (space group Fm-3m)", "change_of_net_moment_muB": 3.0}, "structure": {"cell": {"a": 6.927, "b": 11.936, "c": 7.083}, "sites": [["Al", "4a", 0, 0, 0], ["Al", "8d", 0.25, 0.25, 0], ["F", "4c", 0, 0.0274, 0.25], ["F", "8f", 0, 0.2861, 0.0355], ["F", "8g", 0.2223, 0.7269, 0.25], ["F", "16h", 0.1841, 0.1051, 0.5313]], "relaxed_in": "r²SCAN", "starting_structure": "a measured one from the Crystallography Open Database"}, "ground_state": {"method": "r²SCAN", "program": "dft", "energy_above_hull_meV_per_atom": 8, "magnetic_order": "none"}, "notes_on_the_results": {"notes": ["Of the sites that DFT relaxed, the cheapest is Al2.", "Relaxing moves the nearest atoms: 6 F by between 0.08 Å inwards and 0.14 Å outwards. The distances that shorten by 0.4 Å or more, to under 3.6 Å, are 1 F–F from 2.55 to 1.97 Å, 2 F–F from 2.55 to 2.09 Å, 2 Al–F from 4.04 to 3.54 Å, 1 F–F from 3.79 to 3.22 Å and 1 F–F from 4.04 to 3.50 Å.", "The crystal's gap in r²SCAN is 8.91 eV, and the vacancy leaves 2.0 empty states in it, about 1.7 eV above the valence band, and 1.0 empty states in it, about 2.1 eV above the valence band. Its filled levels lie up to about 0.2 eV above the valence band.", "Many real oxides, nitrides and halides trap a hole on one or two anions beside a cation's vacancy, and a functional without exact exchange tends to spread it. So such a vacancy's empty levels may lie much deeper in the gap, and nothing here shows that it is a shallow acceptor.", "A learned potential (PET-OMat) gave DFT its first guesses. It also pushed the atoms around this vacancy to look for other minima, and the lowest that it reached in that way led DFT to the same energy as another starting structure. 13 further starting structures for DFT had a new bond between two of the vacancy's anions, or one anion moved into the empty site. One of the first kind gave the lowest form, though those anions moved apart again. Also relaxed: Al2 from its first guess, 0.12 eV higher (its largest move is F's 0.35 Å and its highest filled level lies about 0.8 eV above the valence band); Al1 from a starting structure with bonded anions, 0.14 eV higher (its largest move is F's 0.45 Å); Al1 from its first guess, 0.20 eV higher (its largest move is F's 0.32 Å and its highest filled level lies about 0.7 eV above the valence band); Al1 from a starting structure with an anion in the empty site, 0.23 eV higher; Al1 from a starting structure with bonded anions, 0.35 eV higher; Al1 from a starting structure with an anion in the empty site, 0.58 eV higher; Al2 from a starting structure with an anion in the empty site, 0.63 eV higher; Al2 from a starting structure with an anion in the empty site, 0.66 eV higher; Al1 from a pushed guess, 0.99 eV higher; Al2 from a starting structure with an anion in the empty site, 1.18 eV higher.", "The remaining notes are on the crystal's structure and ground state.", "The crystal lies 8 meV per atom above another structure of this formula, a measured one (COD 1000467) in space group R-3c."]}, "run_times": {"this_property": ["The learned potential PET-OMat, relaxations of a supercell with a vacancy (71 atoms, 2 defect positions): 73 s on 16 vCPUs (AMD EPYC).", "r²SCAN relaxation in a fixed cell, 32 runs (71 atoms, 9 k-points): from 19 s (6 steps) to 2.2 min (spin-polarised, 8 steps) on 16 vCPUs, summing to 30 min.", "r²SCAN single point, 38 runs (71 atoms, 9 k-points, spin-polarised): 18 s to 1.7 min each on 16 vCPUs, summing to 30 min.", "r²SCAN single point, 2 runs (24 atoms): 7 s (3×3×3 k-mesh) and 13 s (72 k-points) on 4 vCPUs (AMD EPYC).", "r²SCAN single point, 12 runs (71 atoms, 9 k-points, spin-polarised): 90 s to 19 min each on 16 vCPUs, summing to 2.1 h.", "r²SCAN single point, 18 runs (71 atoms, spin-polarised): from 27 s to 82 s (both of those: 9 k-points) on 16 vCPUs (AMD EPYC), summing to 13 min.", "r²SCAN relaxation in a fixed cell, 15 runs (9 k-points): from 23 s (72 atoms, 5 steps) to 75 s (71 atoms, spin-polarised, 9 steps) on 16 vCPUs (AMD EPYC), summing to 13 min.", "Together these used 57 vCPU-hours.", "Its runs, timed or not, include those on the perfect crystal, but not any shared ones behind its element's energy."]}}